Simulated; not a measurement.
{"formula": "Li3Mn4PaO12", "space_group": "Im-3", "property": "band gap", "method": {"name": "HSE06, without phonons or spin–orbit coupling, but for the values that name the coupling", "program": "dft", "known_error": "In our tests on 44 magnetic insulators of 3d metals, HSE06 missed the measured gap, mostly an edge of absorption, by 0.7 eV on average, and was usually too wide."}, "notes": ["The least direct gap is taken within one spin.", "HSE06's band edges were sought on its k-mesh, at points where the ground state's bands lie at or near their edges, and where its own levels pointed to a narrower gap. So a place that symmetry doesn't fix is usually taken from those bands, and is only rough.", "That is with the moments along c, and is only an estimate, since a magnet's band edges may be other states in the two methods.", "Coordinates of k are in the reciprocal axes of the conventional cell.", "The remaining notes are on the crystal's structure and ground state.", "Few compounds of Pa have been made, so a missing competing phase is likelier than usual.", "r²SCAN+U can choose the wrong magnetic order, or give one to a crystal that really has none."], "structure": {"cell": {"a": 7.215}, "sites": [["Li", "6b", 0, 0.5, 0.5], ["Mn", "8c", 0.25, 0.25, 0.25], ["Pa", "2a", 0, 0, 0], ["O", "24g", 0, 0.1814, 0.2873]], "relaxed_in": "r²SCAN+U (U = 1.7 eV on Mn)", "starting_structure": "a calculated one from the Alexandria database"}, "values": {"band_gap_eV": 2.18, "gap_type": "indirect", "valence_top_at": "N", "conduction_bottom_at": "Γ", "least_direct_gap_eV": 2.28, "least_direct_gap_at": "near k = (0.5, 0, 0)", "band_gap_with_spin_orbit_eV": 2.12, "sizes_of_the_largest_moments_within_atomic_spheres_μB": {"Mn": 2.6}}, "ground_state": {"method": "r²SCAN+U", "program": "dft", "energy_above_hull_meV_per_atom": 91, "band_gap_eV": 1.18, "band_gap_with_spin_orbit_eV": 1.12, "magnetic_order": "ferromagnetic"}, "notes_on_the_results": {"notes": ["Both edges belong to the majority spin.", "The gap with spin–orbit coupling is HSE06's, less the 0.06 eV that the coupling takes from the gap in r²SCAN+U on this structure."]}, "run_times": {"this_property": ["HSE06 single point with band energies (20 atoms, 32 k-points, bands at 2 k-points, spin-polarised): 87 s on 16 vCPUs (Intel Xeon)."]}}